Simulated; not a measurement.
{"formula": "SrMoO4", "space_group": "P2_1/c", "property": "point defect", "of": {"defect": "O vacancy", "site": ["O", "4e", 0.1239, 0.6498, 0.6116]}, "method": {"name": "HSE06 supercell at one k-point, with the atoms held where r²SCAN left them after a search in PBEsol, and corrected for its size, with a higher spin's energy counted from its closed shell's by a second code", "program": "VASP 6.6.1, with our DFT code for the band gap and the permittivities, our DFT code for the energy of a higher spin against its closed shell, and pydefect 0.10.1 for the correction", "known_error": "Seven anion vacancies' levels were 0.5 eV from measured ones on average. None of those checks against measurement had a state whose energy was counted from its closed shell's by a second code, as one is here."}, "notes": ["The remaining notes are on the crystal's structure and ground state.", "In a wide-gap oxide of Ti, V, Nb, Ta, Mo or W, the gap in r²SCAN is typically 0 to 15% below the measured edge of absorption, by our tests."], "caution": "Some of these results are doubtful; see the notes after them.", "values": {"host_band_gap_eV": 5.74, "stable_charges": [2, 1, 0, -1, -2], "transition_levels": [{"charges": "+2/+1", "above_valence_band_eV": 3.89, "below_conduction_band_eV": 1.85}, {"charges": "+1/0", "above_valence_band_eV": 4.16, "below_conduction_band_eV": 1.59}, {"charges": "0/-1", "above_valence_band_eV": 5.37, "below_conduction_band_eV": 0.37}, {"charges": "-1/-2", "above_valence_band_eV": 5.49, "below_conduction_band_eV": 0.25}]}, "structure": {"cell": {"a": 7.088, "b": 7.521, "c": 8.726, "beta": 126.66}, "sites": [["Sr", "4e", 0.1727, 0.1522, 0.2731], ["Mo", "4e", 0.3152, 0.6653, 0.1965], ["O", "4e", 0.1239, 0.6498, 0.6116], ["O", "4e", 0.1845, 0.0025, 0.7486], ["O", "4e", 0.3373, 0.6043, 0.0128], ["O", "4e", 0.392, 0.2188, 0.113]], "relaxed_in": "r²SCAN", "starting_structure": "a guess, made by putting other elements into another crystal's structure, and relaxing or resizing it with learned potentials"}, "ground_state": {"method": "r²SCAN", "program": "our DFT code", "energy_above_hull_meV_per_atom": 53, "magnetic_order": "none"}, "notes_on_the_results": {"notes": ["Charges from +2 to −2 were calculated, in a supercell of 72 atoms whose images lie 10.3 Å apart. There, at one mean-value k-point, away from Γ, VASP relaxed 13 defect structures with PBEsol, and then, with r²SCAN, the best at each charge that the defect held. A relaxation stops, often at its first step in the second functional, once it is predicted to gain under 4 meV more in the first or 8 meV in the second, and that gain is counted. One that runs out of steps may have up to 50 meV left. The size correction (after Kumagai and Oba) uses a static permittivity of 7.6 to 11.5 by axis. Of three sites it is on the one that is lowest in PBEsol at a charge of +2. Its other charges were started only there, and on another site its levels may differ. Of the four sites that O has, only three were calculated.", "VASP then ran HSE06 on five of the defect's structures and on the perfect cell, with the atoms held. Those are the states that were stable in r²SCAN or might become so, and the hybrid hasn't tested any other charge. The valence-band top is the perfect cell's highest level, moved by r²SCAN's step from its k-point to the true top, and the gap of 5.7 eV is HSE06's by our DFT code.", "As the Fermi level rises through the gap, the defect's charge goes from +2 to +1, then 0, then −1, then −2. (+2/+1) lies 3.89 eV above the valence-band top and 1.85 eV below the conduction-band bottom. (+1/0) lies 4.16 eV above the valence-band top and 1.59 eV below the conduction-band bottom. (0/−1) lies 5.37 eV above the valence-band top and 0.37 eV below the conduction-band bottom. (−1/−2) lies 5.49 eV above the valence-band top and 0.25 eV below the conduction-band bottom.", "At a charge of +2, one O atom nearby moves 2.0 Å, to lie between two empty sites, and then has 1 Mo at 1.74 Å and 1 Sr at 2.49 Å. At a charge of +1, with one unpaired electron and 80% of the atoms' spin on one Mo, one O atom nearby moves 2.0 Å, to lie between two empty sites, and then has 1 Mo at 1.75 Å and 1 Sr at 2.46 Å. At a charge of 0, its nearest Mo (at first 1.77 Å away) moves by under 0.05 Å on average. At a charge of −1, with one unpaired electron and 86% of the atoms' spin on one Mo, its nearest Mo (at first 1.77 Å away) moves by under 0.05 Å on average. At a charge of −2, with two unpaired electrons and 76% of the atoms' spin on two Mo, its nearest Mo (at first 1.77 Å away) moves by under 0.05 Å on average.", "Where a closed shell's last filled and first empty orbitals lay close in energy and were at least partly localised, our DFT code relaxed it in r²SCAN both without spin and as a triplet. For the charge of −2, where they lay 0.18 eV apart, the triplet was then relaxed in VASP too, and there it lies 0.34 eV lower than the closed shell, and so takes its place. Our DFT code then ran HSE06 on both spins, each held at its own structure in r²SCAN. The higher spin's energy is VASP's for the closed shell plus our DFT code's difference, and its atoms' spins are our DFT code's, by Hirshfeld's partition. In HSE06 the triplet at −2 is 0.93 eV lower than the closed shell, and takes its place. No state with opposed spins and no net moment was sought.", "At a charge of +1, HSE06 leaves a force of 1.5 eV/Å, net of any in the perfect cell, on an atom, so that state might gain up to some tenths of an eV by relaxing.", "At a charge of +1 at least one starting structure didn't settle, or rearranged the whole cell, and is left out. That near the conduction-band bottom, and at so high a charge, (−1/−2) may not lie in the gap at all, given the error of the correction for the cell's size.", "Each charge's spin was chosen at a k-point that splits degenerate levels, and in PBEsol unless another came close there or a triplet was run as above, so a higher one may be the true one. Only the nearest neighbours are listed, so longer bonds may be left out.", "The charge −1 is stable by only 0.06 eV, which is within this method's error, so it may not be stable at all. In the study in r²SCAN, the last electron at a charge of −1 and −2 is bound hardly more deeply, if at all, than one that traps itself in the perfect crystal, which gains 1.10 eV with its self-interaction avoided. So it may belong or pass to the host, and those charges may not be stable. In such a compound of Mo, HSE06's gap may be too wide as well as too narrow, and the levels' depths err with it.", "The remaining notes are on the crystal's structure and ground state.", "The crystal lies 53 meV per atom above another structure of this formula, one from the Materials Project in space group I4_1/a."]}, "run_times": {"this_property": ["Our DFT code, r²SCAN single point (24 atoms, 30 k-points): 12 s on 4 vCPUs (AMD EPYC).", "Our DFT code, HSE06 single point with band energies (24 atoms, 20 k-points, bands at 5 k-points): 2.6 min on 16 vCPUs (AMD EPYC).", "Our DFT code, r²SCAN single point with band energies (24 atoms, 48 k-points, bands at 4 k-points): 15 s on 4 vCPUs (AMD EPYC).", "Our DFT code, r²SCAN DFPT Γ-point phonons, permittivity and Born charges with their ground state (24 atoms, 30 k-points, further k-points of its own for the field's response): 71 s on 16 vCPUs (AMD EPYC).", "pydefect, finite-size charge corrections, 21 runs: 2 to 3 s each on 4 vCPUs, summing to 48 s.", "Our DFT code, r²SCAN relaxation of a supercell's atoms, to compare its spins, 2 runs (71 atoms, 1 k-point): 2.0 min (2 steps) and 23 min (spin-polarised, 9 steps) on 4 vCPUs (Intel Xeon).", "Our DFT code, HSE06 single point of a supercell, to compare its spins, 2 runs (71 atoms, 1 k-point): 13 min (spin-polarised) and 19 min on 4 vCPUs (Intel Xeon).", "Its runs, timed or not, include those on the perfect crystal, and the semilocal search for the defect's structures."]}}